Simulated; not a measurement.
{"formula": "CuMn2Ti3(PO4)6", "space_group": "P1", "property": "refractive index and optical absorption", "method": {"name": "r²SCAN+U by independent particles, moved to HSE06's gap, without excitons, local fields, phonons or spin–orbit coupling", "program": "dft", "known_error": "We have no test on magnets, and in our tests on 54 other crystals with direct gaps over 1.2 eV, it missed the refractive index measured below the gap by 3% on average."}, "notes": ["The onsets share the error of HSE06's gap. In our tests on 44 magnetic insulators of 3d metals, HSE06 missed the measured gap, mostly an edge of absorption, by 0.7 eV on average, and was usually too wide.", "Coordinates of k are in the reciprocal axes of the conventional cell.", "The remaining notes are on the crystal's structure and ground state.", "r²SCAN binds monovalent Cu in oxides too weakly against divalent Cu and the metal, by about 0.1 eV for each Cu atom in our test against measurement. So it makes Cu₂O unstable against CuO and Cu, though the real one is stable.", "r²SCAN+U can choose the wrong magnetic order, or give one to a crystal that really has none."], "caution": "Some of these results are doubtful; see the notes after them.", "structure": {"cell": {"a": 8.507, "b": 8.524, "c": 8.535, "alpha": 90.73, "beta": 119.28, "gamma": 119.36}, "sites": [["Cu", "1a", 0, 0, 0], ["Mn", "1a", 0.2892, 0.8671, 0.1492], ["Mn", "1a", 0.2957, 0.3633, 0.6538], ["Ti", "1a", 0.003, 0.5063, 0.5082], ["Ti", "1a", 0.5832, 0.7177, 0.2967], ["Ti", "1a", 0.5917, 0.2149, 0.8017], ["P", "1a", 0.087, 0.9079, 0.6942], ["P", "1a", 0.0984, 0.4041, 0.9086], ["P", "1a", 0.5023, 0.8104, 0.6088], ["P", "1a", 0.5083, 0.3204, 0.4087], ["P", "1a", 0.7939, 0.6072, 0.11], ["P", "1a", 0.7998, 0.1077, 0.1955], ["O", "1a", 0.1067, 0.9102, 0.8817], ["O", "1a", 0.1097, 0.7505, 0.6425], ["O", "1a", 0.1289, 0.4382, 0.7436], ["O", "1a", 0.1307, 0.2519, 0.9613], ["O", "1a", 0.2675, 0.5994, 0.0722], ["O", "1a", 0.2699, 0.1013, 0.7144], ["O", "1a", 0.3004, 0.6166, 0.5671], ["O", "1a", 0.3535, 0.1336, 0.2492], ["O", "1a", 0.4716, 0.303, 0.57], ["O", "1a", 0.4788, 0.8101, 0.4164], ["O", "1a", 0.4923, 0.979, 0.6608], ["O", "1a", 0.4933, 0.4856, 0.3492], ["O", "1a", 0.6149, 0.9429, 0.2045], ["O", "1a", 0.6178, 0.445, 0.9156], ["O", "1a", 0.6708, 0.6705, 0.1476], ["O", "1a", 0.6796, 0.1706, 0.0342], ["O", "1a", 0.7, 0.8234, 0.7606], ["O", "1a", 0.7437, 0.3808, 0.4934], ["O", "1a", 0.8676, 0.8666, 0.5285], ["O", "1a", 0.87, 0.3545, 0.8478], ["O", "1a", 0.8817, 0.5271, 0.2668], ["O", "1a", 0.9288, 0.0567, 0.1628], ["O", "1a", 0.9607, 0.2686, 0.3912], ["O", "1a", 0.9847, 0.765, 0.1124]], "relaxed_in": "r²SCAN+U (U = 1.7 eV on Mn and 1.4 eV on Ti)", "starting_structure": "a calculated one from the Materials Project"}, "values": {"refractive_index_at_long_wavelengths": 1.75, "electronic_permittivity": 3.05, "refractive_index_at_589_nm": 1.78, "refractive_index_at_589_nm_by_polarisation": {"at 55° from c": 1.76, "at 38° from c": 1.77, "at 24° from a": 1.79}, "birefringence_at_long_wavelengths": 0.027, "birefringence_at_589_nm": 0.028, "abbe_number": 37, "onset_of_direct_absorption_at_1_per_μm_eV": 4.32, "onset_above_band_gap_eV": 0.93, "onset_of_direct_absorption_at_10_per_μm_eV": 5.59, "direct_absorption_at_589_nm_per_μm": 0, "efficiency_of_an_ideal_solar_cell_0.5_μm_thick_by_direct_absorption_percent": 0.2}, "ground_state": {"method": "r²SCAN+U", "program": "dft", "energy_above_hull_meV_per_atom": 28, "magnetic_order": "ferrimagnetic", "kind_of_order_is_decided_in_this_method": false}, "notes_on_the_results": {"notes": ["Every transition is moved up by 2.44 eV, which makes the least direct gap 3.46 eV, as in HSE06. The band gap in HSE06 is 3.39 eV, and without a phonon or the flip of a spin nothing is absorbed between the two.", "The transition across r²SCAN+U's least direct gap, at the zone-boundary point k = (0, 0.5, −0.5), is forbidden or nearly so: its Kane energy 2|p|²/m is under 0.01 eV. No transition at that point up to 3.0 eV higher has a mean Kane energy of 1 eV.", "Direct absorption that is under 1 per μm, but can still matter in a thick piece, begins at the least direct gap of 3.46 eV.", "Some polarisation reaches 1 per μm at 3.50 eV, but from 3.51 to 4.30 eV none does, and only at 4.53 eV do they all. The first polarisation lies at 59° from c and the last at 38° from c, 32° apart. In between, the strongest absorption falls back to 0.00 per μm, at 3.71 eV.", "Up to 10 eV, the mean ε₂, smoothed by 0.1 eV, has peaks of 0.31 at 4.6 eV and 2.7 at 6.7 eV.", "The shift exceeds the gap that it corrects, so the strength of the absorption near the edge is uncertain. Where that absorption is strong, the index is uncertain too, even at long wavelengths. In a magnet one shift for all transitions is crude, and those within an ion's own shell, which colour many such crystals, are missing.", "A weaker band lies below the main absorption, and the onset at 1 per μm may be either's.", "The remaining notes are on the crystal's structure and ground state.", "The crystal's relaxation began in space group R3 with 36 atoms in the primitive cell, and didn't keep that symmetry.", "The magnetic order is undecided, since the lowest states are too close to rank with confidence.", "The crystal has moments on Cu, which has no U, and in our tests on such compounds the gap in r²SCAN+U was typically a third of HSE06's."]}, "run_times": {"this_property": ["HSE06 single point with band energies (36 atoms, 3×3×3 k-mesh, bands at 7 k-points, spin-polarised): 93 s on 32 vCPUs (AMD EPYC).", "r²SCAN+U single point with independent-particle optics (36 atoms, 108 k-points, 258 bands, k·p interpolation between the k-points, spin-polarised): 6.2 min on 16 vCPUs (AMD EPYC).", "r²SCAN+U single point with independent-particle optics (36 atoms, 108 k-points, 1 k-point for the optics, 70 empty bands, spin-polarised): 4.6 min on 16 vCPUs (AMD EPYC).", "Together these used 3.7 vCPU-hours."]}}